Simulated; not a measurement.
{"formula": "ScIrAl", "space_group": "Pnma", "property": "Mössbauer parameters", "of": {"nucleus": "193Ir"}, "method": {"name": "r²SCAN", "program": "dft", "known_error": "These runs use's own PAW data, which differ from the ground state's."}, "notes": ["Spin–orbit coupling is left out, which can move the gradients at and beside Ir. In our tests it moved some heavy elements' by next to nothing, and Bi's in Bi₂Se₃ by over half."], "caution": "The crystal's structure or ground state is in some doubt; see the notes after the results.", "structure": {"cell": {"a": 6.702, "b": 4.363, "c": 7.032}, "sites": [["Sc", "4c", 0.0118, 0.25, 0.1915], ["Ir", "4c", 0.3321, 0.25, 0.9434], ["Al", "4c", 0.1993, 0.25, 0.6127]], "relaxed_in": "r²SCAN", "starting_structure": "a calculated one from the Open Quantum Materials Database"}, "values": {"sites": {"Ir": {"isomer_shift_mm_per_s": 1.13, "quadrupole_splitting_mm_per_s": 1.55, "Vzz_1e21_V_per_m2": 9.53, "asymmetry": 0.6, "Vzz_axis": "at 14° to its shortest bond (to Al)"}}}, "ground_state": {"method": "r²SCAN", "program": "dft", "energy_above_hull_meV_per_atom": 63, "magnetic_order": "none"}, "notes_on_the_results": {"notes": ["The parameters are for atoms at rest. Velocities are for the γ ray of 73 keV. The splitting has the sign of eQVzz, for the ground level's tabulated quadrupole moment Q of +751 mb (Stone, IAEA, INDC(NDS)-0833, 2021).", "By Löwdin's projections in the DFT code, Ir's d orbitals hold 8.21 electrons, and dxy + dx²−y² − (dxz + dyz)/2 − dz² is +0.03, with z along the axis of Vzz. These counts move charge from anions to cations, so they compare only between sites with like neighbours, and to about 0.03 electron. A positive imbalance makes Vzz more positive, but uneven p orbitals, which aren't counted, often outweigh it.", "The isomer shift is against Ir metal, from the density at the nucleus by a straight line that is fitted to the measured shifts of 7 sites. So few sites make the known error itself unsure, and five of them are complex ions, which we calculated in salts of our own choice.", "The remaining notes are on the crystal's structure and ground state.", "Another structure of this formula, one from OQMD in space group Pnma too but with its atoms arranged differently, lies 42 meV per atom below the crystal."]}, "run_times": {"this_property": ["r²SCAN single point with electric field gradients (12 atoms, 924 k-points): 2.4 min on 4 vCPUs (Intel Xeon).", "r²SCAN single point with electric field gradients on a coarser k-mesh as a check (12 atoms, 400 k-points): 60 s on 4 vCPUs (Intel Xeon).", "r²SCAN single point (12 atoms, 400 k-points): 25 s on 4 vCPUs (AMD EPYC).", "Together these used 15 vCPU-minutes."]}}